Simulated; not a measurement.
{"formula": "MnFe2Rh9", "space_group": "P4/mmm", "property": "electric field gradients and quadrupole couplings", "method": {"name": "r²SCAN", "program": "dft", "known_error": "In our tests on 74 crystals, none a known magnet or with a U, 83 quadrupole couplings lay typically 10% from the measured ones, but small ones can be far off, and in four salts with nearly degenerate d orbitals Fe's Mössbauer splittings were mostly 1.6 to 3 times too large."}, "notes": ["The gradients are for atoms at rest. Vzz is the tensor's principal value of largest size. A coupling is the size of eQVzz/h, for the isotope's tabulated quadrupole moment Q (Stone, IAEA, INDC(NDS)-0833, 2021). A site's number counts its element's sites in the structure's order.", "The gradients are those of the magnetic state, whose order, uneven filling of the orbitals or slight distortion can give a site a gradient or an asymmetry that the structure's symmetry forbids. Where it makes a site's atoms differ, the largest is given. An NQR line leaves out the hyperfine field of that order, which would split it.", "The remaining notes are on the crystal's structure and ground state.", "r²SCAN puts the magnetic metals Cr, Fe and Co too low in energy beside many of their compounds, so one that has been made can seem unstable, most of all where that element is among its competing phases.", "r²SCAN can give a metal moments that are too large, or that the real one lacks, and can choose the wrong order."], "caution": "Some of these results are doubtful; see the notes after them.", "values": {"sites": {"Mn": {"Vzz_1e21_V_per_m2": -0.47, "asymmetry": 0.0, "Vzz_axis": "along c", "isotope": "55Mn", "quadrupole_coupling_size_MHz": 3.72, "highest_NQR_line_MHz": 1.11}, "Fe": {"Vzz_1e21_V_per_m2": -0.66, "asymmetry": 0.0}, "Rh1": {"Vzz_1e21_V_per_m2": -1.26, "asymmetry": 0.0}, "Rh2": {"Vzz_1e21_V_per_m2": -0.64, "asymmetry": 0.12}, "Rh3": {"Vzz_1e21_V_per_m2": null}, "Rh4": {"Vzz_1e21_V_per_m2": -0.92, "asymmetry": 0.13}}}, "structure": {"cell": {"a": 3.783, "c": 11.368}, "sites": [["Mn", "1a", 0, 0, 0], ["Fe", "2g", 0, 0, 0.3339], ["Rh", "1c", 0.5, 0.5, 0], ["Rh", "2e", 0, 0.5, 0.5], ["Rh", "2h", 0.5, 0.5, 0.3338], ["Rh", "4i", 0, 0.5, 0.1691]], "relaxed_in": "r²SCAN", "starting_structure": "a calculated one from the Alexandria database"}, "ground_state": {"method": "r²SCAN", "program": "dft", "energy_above_hull_meV_per_atom": 18, "magnetic_order": "ferrimagnetic"}, "notes_on_the_results": {"notes": ["In 10²¹ V/m², Vzz comes out as −0.27 (asymmetry 0.00) at Rh3. That isn't given as a value, since it changes much with the k-points.", "By Löwdin's projections, Mn's d orbitals hold 5.50 electrons, and dxy + dx²−y² − (dxz + dyz)/2 − dz² is −0.04, with z along the axis of Vzz. These counts move charge from anions to cations, so they compare only between sites with like neighbours, and to about 0.03 electron. A positive imbalance makes Vzz more positive, but uneven p orbitals, which aren't counted, often outweigh it.", "At Fe, Rh1, Rh2 and Rh4, a coarser mesh of k-points may change the gradient by up to a quarter, or by 0.04 × 10²¹ V/m² where it is small."]}, "run_times": {"this_property": ["r²SCAN single point with electric field gradients, 2 runs (12 atoms, spin-polarised): 29 s (486 k-points) and 45 s (1,152 k-points) on 16 vCPUs (AMD EPYC).", "r²SCAN single point (12 atoms, 486 k-points, spin-polarised): 47 s on 16 vCPUs (AMD EPYC).", "Together these used 32 vCPU-minutes."]}}